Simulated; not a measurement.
{"material": "amorphous Ti₅₃Si₃₂Cu₁₅", "nominal_atomic_percent": {"Cu": 15.0, "Si": 32.0, "Ti": 53.0}, "how_its_cells_were_made": "The learned potential PET-MAD-S 1.6 cooled 6 melts of about 100 atoms (starting temperature 2000 to 2300 K) at 22 to 25 K/ps, with its pressure corrected to DFT's, to 45% of their starting temperature, and then to 300 K in a few ps. VASP, in r²SCAN at one k-point, without spin, then relaxed each glass's atoms and volume at 0 K. So fast a quench leaves more disorder than a real glass has, and the composition may really crystallise or unmix.", "cell": "Number 3 of 6. One cell's values scatter about the glass's.", "atoms_in_the_cell": {"Cu": 14, "Si": 32, "Ti": 52}, "structure": {"method": "A learned potential's quench, relaxed in r²SCAN by VASP.", "cubic_cell_side_angstrom": 11.382, "positions_angstrom": {"Cu": [[8.11, 5.08, 1.67], [5.69, 4.66, 0.36], [0.98, 9.63, 10.71], [9.47, 2.08, 10.46], [11.27, 10.32, 1.37], [10.81, 7.76, 1.27], [3.18, 10.6, 10.08], [2.0, 1.5, 7.1], [2.77, 2.75, 5.05], [2.83, 0.11, 5.13], [1.5, 11.1, 3.13], [6.28, 3.62, 6.5], [1.63, 1.01, 9.52], [1.1, 8.7, 2.89]], "Si": [[6.31, 5.77, 9.73], [9.48, 6.41, 10.93], [6.12, 6.27, 2.17], [5.27, 3.11, 4.48], [2.13, 4.77, 0.64], [1.26, 8.33, 7.23], [4.05, 5.7, 8.96], [9.05, 2.99, 1.15], [1.4, 7.1, 0.06], [7.05, 1.51, 10.63], [7.48, 9.11, 9.56], [1.25, 3.2, 8.59], [4.66, 8.58, 6.64], [3.8, 10.53, 2.74], [9.51, 0.69, 4.02], [6.24, 0.13, 2.69], [7.07, 0.08, 6.68], [2.22, 5.06, 4.69], [7.93, 7.11, 5.56], [0.72, 10.15, 5.72], [3.84, 7.35, 2.74], [9.48, 9.21, 8.32], [4.9, 9.21, 11.06], [4.61, 5.23, 5.25], [11.22, 6.15, 7.29], [3.86, 1.26, 8.88], [9.65, 2.32, 5.96], [7.75, 4.55, 8.07], [11.09, 5.06, 3.84], [11.01, 0.31, 10.77], [8.59, 9.07, 1.9], [3.61, 2.72, 1.17]], "Ti": [[7.2, 8.99, 7.03], [7.1, 10.46, 0.25], [7.95, 2.08, 8.0], [5.96, 6.16, 7.1], [11.23, 7.59, 9.4], [6.38, 2.73, 1.92], [10.29, 4.46, 8.99], [7.23, 1.6, 4.65], [2.98, 6.58, 6.77], [3.32, 3.42, 10.21], [9.42, 3.26, 3.58], [0.5, 3.91, 6.23], [2.72, 8.13, 9.42], [9.66, 9.28, 10.89], [8.68, 11.33, 9.29], [1.6, 5.49, 9.43], [1.58, 6.34, 2.53], [7.87, 9.9, 4.34], [7.05, 4.95, 4.22], [1.43, 3.3, 2.74], [4.05, 4.69, 2.76], [2.74, 9.05, 1.07], [0.48, 1.31, 4.9], [9.62, 11.07, 6.41], [8.08, 4.21, 10.56], [10.9, 4.94, 1.12], [5.65, 7.49, 4.53], [2.03, 0.61, 0.82], [0.54, 2.9, 11.04], [3.53, 3.76, 7.36], [4.75, 0.47, 0.41], [9.18, 6.88, 3.32], [8.49, 6.86, 8.55], [3.03, 10.44, 7.43], [9.3, 4.98, 5.97], [8.76, 0.41, 1.55], [0.57, 7.15, 4.98], [4.0, 1.5, 3.22], [10.11, 8.3, 6.17], [5.74, 8.93, 2.15], [5.67, 3.17, 9.12], [5.4, 7.95, 8.97], [2.95, 8.85, 4.67], [10.47, 9.74, 3.7], [4.05, 6.7, 0.16], [11.01, 1.47, 2.01], [0.29, 10.39, 8.38], [4.83, 1.39, 6.5], [7.16, 7.44, 0.13], [5.3, 10.49, 5.0], [10.73, 1.62, 8.17], [5.75, 10.94, 8.93]]}}, "density": {"method": "The volume that VASP's r²SCAN gave after the learned potential's quench.", "known_error": "Against 31 measured amorphous metals it was 3% high on average, and its root-mean-square error in a change was 9%.", "g_per_cm3": 4.82}, "resistivity": {"method": "Calculated by the Kubo–Greenwood formula, in r²SCAN without spin, by our plane-wave PAW DFT code, at 500 eV on a shifted 3×3×3 mesh. The formula's delta function is broadened to a half-width of 0.1 eV at 1/e of its height. The conductivity is averaged over the axes. The structure is VASP's relaxed one, with no thermal motion, so the temperature enters only by the Fermi function. Spin–orbit coupling, localisation beyond the cell, and a real sample's impurities, voids and surfaces are left out.", "known_error": "It narrowly missed our bar on 93 measured amorphous metals with under 40% of Mn, Fe and Co. It was about 10% low on average, and the root-mean-square error of the logarithm was 26% (32% among films), against 53% for one constant. By a split made afterwards, the 71 that are based on transition metals give 21% against 28%, with 83% of clearly different pairs in the right order, where our bar is 85%. All ten that measure over 300 µΩ cm came out at 0.4 to 0.7 of that. Only one of the 93 held nitrogen, and none was a boride or phosphide of an early transition metal.", "at_300_k_microohm_cm": 207.0, "at_other_broadenings_microohm_cm": {"0.05 eV": 215.0, "0.2 eV": 203.0, "0.4 eV": 195.0}, "notes_on_the_results": {"cautions": ["The ten checked alloys that were calculated at over 200 µΩ cm came out at 0.5 to 1.4 of their measured values, and mostly too low."]}}, "density_of_states": {"method": "Our sums over the same levels, in r²SCAN without spin, by our plane-wave PAW DFT code, each broadened by exp(−x²/s²) with s = 0.15 eV, and counting both spins.", "known_error": "It wasn't checked against measurements. A measured Sommerfeld coefficient is larger than the bare one, by the electrons' coupling to vibrations and spins.", "at_the_fermi_level_per_ev_and_atom": 0.77}, "run_times": ["r²SCAN ground state and Kubo–Greenwood sums in our DFT code (98 atoms): 173 s on 16 vCPUs (AMD EPYC)."]}